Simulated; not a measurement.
{"property": "binding energies and charge levels of a defect pair", "host": "zinc-blende GaSb", "formula": "GaSb", "space_group": "F-43m", "defect": "Be on a site of Ga next to an interstitial H", "symbol": "Be_Ga–H_i", "method": "The defects' values and the gaps are calculated by DFT, and not measured. The main ones are the hybrid HSE06's, with r²SCAN's beside them where those were obtained. The program is the DFT code, a plane-wave PAW code, at 420 eV, with one mean-value k-point in each supercell. In every functional the cell is held at r²SCAN's lattice, and the host's sites and the distances between them are r²SCAN's. At each charge r²SCAN relaxed many starts in the small cell (sites, bonds made or broken, spins and random moves), and the best of those in the main cell. HSE06 then relaxed the best few at the charges that might be stable, with further starts where a carrier might settle on one atom. In the main cell the lowest states' energies add r²SCAN's change from that k-point to a 2×2×2 mesh. Charged cells have Kumagai and Oba's correction (Phys. Rev. B 89, 195205), by our own code, with the static permittivity. Band edges are the perfect crystal's in the same functional, a hybrid's from a coarse mesh plus r²SCAN's change to a fine one, and they aren't shifted to the measured gap. As a check of the size, r²SCAN's lowest structures were relaxed again in the large cell. There is no spin–orbit coupling, dispersion term or vibrational energy. Each run's spin is collinear and fixed. Open shells with no net spin were tried only on dangling bonds in a covalent crystal, or where some moments had turned over by themselves. Holes on separate anions were mostly tried only with parallel spins, so their net spin is undecided.", "known_error": "Against 60 measured levels of pairs, most of them in Si and none a deep one in an oxide, this method's HSE06 missed by 0.09 eV on average and by at most 0.42, so close levels or spins may be in the wrong order, and 14 of the 60 came out metastable or at or beyond a band's edge. Against 18 measured binding energies HSE06 missed by 0.21 eV on average and by at most 0.74, nearly always binding too strongly. Other functionals' values weren't checked against measurements. Levels in wide-gap oxides and nitrides are probably less sure, since they move with the share of exact exchange. The large cell moved about 95% of r²SCAN's levels and bindings by 0.09 eV or less, though it tends to move a layered host's further. Searching 61 defects again, with three times the random moves, found a lower state in HSE06 for 5 of them, by 0.2 to 0.5 eV, and at 7 of 183 stable charges.", "definitions": "The two parts are nearest neighbours of their kinds of site, and an interstitial lies beside its partner or on an atom beside it. A binding energy is the separate parts' energy less the pair's, so it's positive where they attract. At a fixed charge the parts share it in the cheapest way that their counted states allow, which may leave a hole (h⁺) or an electron (e⁻) to the crystal. At a given Fermi level each has its own stable charge, and electrons come and go at that level. A neutral defect is the lowest of its neutral state and its charged ones with their carriers given to the crystal, at the band's edge or self-trapped. Each charge has the lowest sites, shape and spin that were found for it, so a level may join states on unlike sites. Levels are thermodynamic. Stable charges, structures and unlabelled values are HSE06's. A level at or just beyond an edge is of a localised state, and may lie inside the real gap, above all where HSE06's is too narrow. Another functional's values are for the same charges, from its own valence band, and may lie outside its own gap. They're left out where no such state was obtained in it, or its lowest isn't counted. A state isn't counted if a carrier has over 30% of its weight spread on the far half of the atoms, so shallow, hydrogen-like levels are missing, and such a donor or acceptor shows as charged across the gap. Nor is one in which the host breaks down at an extreme charge, by joining its anions with more holes than the parts bring or by further atoms leaving their sites, though most that have a milder charge's shape do count, as do most pairs with v_O at +2. Such states weren't searched in full. A state's energy is its cell's less the perfect cell's, with its electrons exchanged at the valence band's top and no reservoir for its atoms. Its nearest atoms are in Å from its middle. An atom's moment is the spin in its share of the cell, which can be a neighbour's dangling bond's. A small v is a vacancy.", "notes_with_values_in_HSE06_unless_they_name_another_method": ["Some of these results are doubtful; see the notes after them."], "band_gap_eV": {"HSE06": 0.76, "r2SCAN": 0.41}, "binding_energies": {"at_fixed_charge": [{"reaction": "Be_Ga(-1) + H_i(+1) → Be_Ga–H_i(0)", "binding_eV": {"HSE06": 0.51, "r2SCAN": 0.49, "r2SCAN_in_the_large_cell": 0.49}}], "by_fermi_level_in_HSE06": [{"fermi_level": "the valence band's top", "reaction": "Be_Ga(-1) + H_i(+1) → Be_Ga–H_i(0)", "binding_eV": {"HSE06": 0.51}}, {"fermi_level": "mid-gap", "reaction": "Be_Ga(-1) + H_i(+1) → Be_Ga–H_i(0)", "binding_eV": {"HSE06": 0.51}}, {"fermi_level": "the conduction band's bottom", "reaction": "Be_Ga(-1) + H_i(-1) → Be_Ga–H_i(0) + 2 e⁻", "binding_eV": {"HSE06": -0.03}}], "between_neutral_defects_in_HSE06": {"binding_eV": {"HSE06": 1.26}, "with_their_carriers_in_the_crystal": ["Be_Ga(-1)", "H_i(+1)"]}}, "stable_charges_in_HSE06": [0], "charge_transition_levels": [], "levels_at_or_just_beyond_an_edge_in_HSE06": [{"transition": "(0/-2)", "above_valence_band_eV": {"HSE06": 0.85, "r2SCAN": 0.66, "r2SCAN_in_the_large_cell": 0.66}, "below_conduction_band_in_HSE06_eV": -0.1}], "parts_alone": {"Be_Ga": {"stable_charges_in_HSE06": [-1], "charge_transition_levels": []}, "H_i": {"stable_charges_in_HSE06": [1, -1], "charge_transition_levels": [{"transition": "(+1/-1)", "above_valence_band_eV": {"HSE06": 0.49, "r2SCAN": 0.3, "r2SCAN_in_the_large_cell": 0.31}, "below_conduction_band_in_HSE06_eV": 0.27}], "levels_of_metastable_charges_between": [{"transition": "(0/-1)", "above_valence_band_eV": {"HSE06": 0.17, "r2SCAN": 0.05, "r2SCAN_in_the_large_cell": 0.05}, "below_conduction_band_in_HSE06_eV": 0.59}]}}, "states": [{"method": "HSE06, with r²SCAN's change to the finer mesh in its energy", "charge": 0, "stable_for_fermi_levels_eV": [0.0, 0.76], "net_spin_μB": 0, "structure": "One Be lies 0.35 Å from a 4-fold site of Ga, with 1 H at 1.60 Å and 3 Sb at 2.43 to 2.44 Å. One H lies between the sites, with 1 Be at 1.60 Å and 1 Sb at 1.75 Å. Those two atoms are 1.60 Å apart.", "energy_eV": {"HSE06": 3675.963}, "of_which_Kumagai_Oba_correction_eV": 0, "nearest_atoms": ["Be -0.44 -0.50 -0.44", "H 0.44 0.50 0.44", "Sb 1.48 1.44 1.49", "Sb -1.72 -1.76 1.20", "Sb 1.20 -1.76 -1.71", "Sb -1.72 1.14 -1.71", "Ga 2.89 2.85 -0.30", "Ga -0.30 2.85 2.90", "Ga 2.88 -0.36 2.89"], "next_state_found": {"method": "HSE06, with r²SCAN's change to the finer mesh in its energy", "higher_by_eV": {"HSE06": 0.19}, "net_spin_μB": 0, "structure": "One Be lies on a 4-fold site of Ga, with 4 Sb at 2.46 to 2.47 Å. One H lies between the sites, with 1 Sb at 1.77 Å and 1 Ga at 1.79 Å. Those two atoms are 3.46 Å apart. Of the host's other atoms, these have drawn apart: Ga–Sb from 2.66 to 3.55 Å."}}, {"method": "HSE06, with r²SCAN's change to the finer mesh in its energy", "charge": -1, "stable_for_fermi_levels_eV": null, "net_spin_μB": 1, "structure": "One Be lies on a 4-fold site of Ga, with 4 Sb at 2.43 to 2.47 Å. One H lies between the sites, with 1 Ga at 1.65 Å and 1 Sb at 1.94 Å. Those two atoms are 3.48 Å apart. Of the host's other atoms, these have drawn apart: Sb–Ga from 2.66 to 3.59 Å. Its largest moments, in μB, are 0.32 on Sb and 0.11 on H.", "energy_eV": {"HSE06": 3677.165}, "of_which_Kumagai_Oba_correction_eV": 0.085}, {"method": "HSE06, with r²SCAN's change to the finer mesh in its energy", "charge": -2, "stable_for_fermi_levels_eV": null, "net_spin_μB": 0, "structure": "One Be lies between the sites, with 1 H at 1.40 Å and 3 Sb at 2.44 Å. One H lies between the sites, with 1 Be at 1.40 Å, 3 Ga at 2.68 Å and 6 Sb at 2.96 to 3.10 Å. A 4-fold site of Ga is empty, 1.15 Å from the Be and 2.55 Å from the H. Those two atoms are 1.40 Å apart.", "energy_eV": {"HSE06": 3677.673}, "of_which_Kumagai_Oba_correction_eV": 0.316}], "search": {"charges_tried": [-4, -3, -2, -1, 0, 1, 2], "r2SCAN_relaxations_in_the_small_cell": 334, "r2SCAN_relaxations_in_the_main_cell": 24, "HSE06_relaxations": 9}, "host_crystal": {"lattice": "relaxed in r²SCAN", "primitive_cell_Å": ["3.0663 -3.0663 0.0000", "-3.0662 0.0000 -3.0659", "3.0663 3.0663 0.0000"], "atoms_Å": ["Ga 3.0663 3.0663 0.0000", "Sb 1.5332 -1.5332 -1.5330"], "static_permittivity_in_r2SCAN_xx_yy_zz": [16.8, 16.8, 16.8], "supercells": {"small": {"atoms": 64, "nearest_image_Å": 12.3}, "main": {"atoms": 216, "nearest_image_Å": 18.4, "matrix": [[3, 6, 3], [3, 0, 3], [3, 0, -3]], "k_point": [0.23, -0.23, -0.25]}, "large": {"atoms": 384, "nearest_image_Å": 24.5}}}, "notes_on_the_results": {"notes_with_values_in_HSE06_unless_they_name_another_method": ["H_i(-1) has more of the host's atoms off their sites than at +1, so its further carriers may be held by the rearranged host as much as by the defect."]}, "run_times": ["search of many r²SCAN relaxations, four at a time, in the small cell, 11 runs (64 to 65 atoms): 730 to 2,571 s each on 16 vCPUs (AMD EPYC).", "r²SCAN relaxation, in the main cell, 25 runs: 6 to 28 s each on one H100.", "HSE06 band edges, in the primitive cell (2 atoms): 10 s on 32 vCPUs (AMD EPYC).", "r²SCAN band edges, in the primitive cell, 2 runs (2 atoms): 6 to 26 s each on 32 vCPUs (AMD EPYC).", "HSE06 relaxation, in the main cell, 10 runs: 19 to 81 s each on one H100.", "r²SCAN single point, in the main cell on 2×2×2 k-points, 13 runs: 13 to 25 s each on one H100.", "r²SCAN single point, in the main cell, 6 runs: 5 to 9 s each on one H100.", "r²SCAN relaxation, in the large cell, 3 runs: 14 to 20 s each on one H100."]}